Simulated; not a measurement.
{"formula": "LaSeCl", "space_group": "Pnma", "property": "surface energy and band edges", "of": {"face": "(0 0 1)", "termination": "Se, with La at 0.37 Å beneath it as cut"}, "method": {"name": "r²SCAN+rVV10 on a slab, with HSE06 for the band edges that are marked so", "program": "dft", "known_error": "In our tests on ten faces, ionisation energies were on average 0.4 eV off in HSE06 and 0.8 in r²SCAN, and up to 1.1 and 1.7 too low (MgO), and seven faces' affinities 0.3 and 0.4 eV off on average, and up to 0.9 and 1.2; the surface energy is untested."}, "notes": ["The cut breaks 12.1 La–Se (3.27 Å) and 6.0 La–Cl (2.93 Å) bonds per nm², for the two new faces together.", "The slab is bare and stoichiometric. A learned potential (PET-OMat) chose its cut and starting positions, from which r²SCAN+rVV10 relaxed it, with its middle held. A reconstruction may have been missed.", "The remaining notes are on the crystal's structure and ground state.", "The gap in r²SCAN+rVV10 is typically 20 to 30% too narrow, by our tests."], "values": {"surface_energy_J_per_m2": 0.74, "ionisation_energy_eV": 5.37, "electron_affinity_eV": 3.72, "ionisation_energy_hse06_eV": 5.66, "electron_affinity_hse06_eV": 3.57, "gap_at_face_eV": 1.65, "tensile_surface_stress_averaged_over_directions_N_per_m": -0.3, "outer_atoms_move_out_from_slab_middle_A": {"Se": 0.01}}, "structure": {"cell": {"a": 7.606, "b": 4.347, "c": 9.101}, "sites": [["La", "4c", 0.2416, 0.25, 0.1312], ["Se", "4c", 0.0411, 0.25, 0.8282], ["Cl", "4c", 0.1345, 0.25, 0.44]], "relaxed_in": "r²SCAN+rVV10", "starting_structure": "a calculated one from the Materials Project", "slab": {"atoms": 36, "thickness_A": 27.3, "surface_cell": {"a": 4.35, "b": 7.61, "gamma": 90.0}}}, "ground_state": {"method": "r²SCAN+rVV10", "program": "dft", "energy_above_hull_meV_per_atom": 0, "magnetic_order": "none"}, "notes_on_the_results": {"notes": ["Another cut of this face gives 0.78 J/m²."]}, "run_times": {"this_property": ["The learned potential PET-OMat, first guess at the structure, which DFT may not use (12 atoms): 16 s on 4 vCPUs (Intel Xeon).", "The learned potential PET-OMat, screening and relaxations of candidate slabs, 3 runs (at most 128 atoms): from 42 s (1 face) to 4.1 min (13 faces) on 16 vCPUs (AMD EPYC), summing to 5.8 min.", "r²SCAN+rVV10 relaxation in a fixed cell, 8 runs (cell with vacuum): from 17 s (24 atoms, 8 k-points, 6 steps) to 56 s (24 atoms, 8 k-points, 8 steps) on 16 vCPUs (Intel Xeon), summing to 4.3 min.", "r²SCAN+rVV10 single point, 7 runs (cell with vacuum): from 15 s (24 atoms, 15 k-points) to 28 s (36 atoms, 15 k-points) on 16 vCPUs (Intel Xeon), summing to 2.4 min.", "r²SCAN+rVV10 single point, 8 runs: from 5 s (12 atoms, 45 k-points) to 16 s (24 atoms, 15 k-points, cell with vacuum) on 4 vCPUs (AMD EPYC), summing to 76 s.", "r²SCAN+rVV10 single point with band energies, 4 runs (36 atoms, cell with vacuum): from 41 s (15 k-points, bands at 21 k-points) to 88 s (15 k-points, bands at 26 k-points) on 16 vCPUs, summing to 4.0 min.", "r²SCAN+rVV10 single point with band energies, 2 runs (12 atoms, bands at 1 k-point): 5 s (32 k-points) and 6 s (45 k-points) on 4 vCPUs (AMD EPYC).", "HSE06 single point (12 atoms, 32 k-points): 17 s on 16 vCPUs (AMD EPYC).", "HSE06 single point, 4 runs (24 atoms, 6 k-points, cell with vacuum): 40 s to 1.8 min each on 16 vCPUs, summing to 4.4 min.", "Together these used 5.8 vCPU-hours.", "These runs were for 4 cuts of its faces together."]}}